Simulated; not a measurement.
{"formula": "BaNb(BO3)2", "space_group": "R-3", "property": "electric field gradients and quadrupole couplings", "method": {"name": "r²SCAN", "program": "dft", "known_error": "In our tests on 74 crystals, none a known magnet or with a U, 83 quadrupole couplings lay typically 10% from the measured ones, but small ones can be far off, and in four salts with nearly degenerate d orbitals Fe's Mössbauer splittings were mostly 1.6 to 3 times too large."}, "notes": ["The gradients are for atoms at rest. Vzz is the tensor's principal value of largest size. A coupling is the size of eQVzz/h, for the isotope's tabulated quadrupole moment Q (Stone, IAEA, INDC(NDS)-0833, 2021).", "The gradients are those of the magnetic state, whose order, uneven filling of the orbitals or slight distortion can give a site a gradient or an asymmetry that the structure's symmetry forbids. Where it makes a site's atoms differ, the largest is given. An NQR line leaves out the hyperfine field of that order, which would split it.", "The remaining notes are on the crystal's structure and ground state.", "r²SCAN can choose the wrong magnetic order, or give one to a crystal that really has none."], "caution": "The crystal's structure or ground state is in some doubt; see the notes after the results.", "values": {"sites": {"Ba": {"Vzz_1e21_V_per_m2": 6.0, "asymmetry": 0.07, "isotope": "137Ba", "quadrupole_coupling_size_MHz": 34.2, "highest_NQR_line_MHz": 17.1}, "Nb": {"Vzz_1e21_V_per_m2": -14.4, "asymmetry": 0.18, "isotope": "93Nb", "quadrupole_coupling_size_MHz": 111, "highest_NQR_line_MHz": 18.5}, "B": {"Vzz_1e21_V_per_m2": 2.59, "asymmetry": 0.01, "Vzz_axis": "along c", "isotope": "11B", "quadrupole_coupling_size_MHz": 2.55, "highest_NQR_line_MHz": 1.27}, "O": {"Vzz_1e21_V_per_m2": 5.56, "asymmetry": 0.76, "isotope": "17O", "quadrupole_coupling_size_MHz": 3.44, "highest_NQR_line_MHz": 0.947}}}, "structure": {"cell": {"a": 5.197, "c": 16.386}, "sites": [["Ba", "3a", 0, 0, 0], ["Nb", "3b", 0, 0, 0.5], ["B", "6c", 0, 0, 0.2362], ["O", "18f", 0.0333, 0.4733, 0.9053]], "relaxed_in": "r²SCAN", "starting_structure": "a calculated one from the Alexandria database"}, "ground_state": {"method": "r²SCAN", "program": "dft", "energy_above_hull_meV_per_atom": 52, "magnetic_order": "antiferromagnetic", "kind_of_order_is_decided_in_this_method": false}, "notes_on_the_results": {"notes": ["By Löwdin's projections, B's p orbital along the axis of Vzz holds 0.54 electrons, and the two across it 0.64 each on average. These counts move charge from anions to cations, so they compare only between sites with like neighbours, and to about 0.03 electron. In our tests an imbalance of under 0.2 electron followed the gradient poorly.", "The remaining notes are on the crystal's structure and ground state.", "The magnetic order is undecided, since the lowest states are too close to rank with confidence.", "The gap depends on the order: in r²SCAN and on the same k-points, another state, with a net moment of 1.0 μB per formula unit, has a gap that is 0.07 eV narrower.", "Without a U, the gap in r²SCAN of a compound with moments on an open d shell can be several times too narrow."]}, "run_times": {"this_property": ["r²SCAN single point with electric field gradients (20 atoms, 160 k-points, spin-polarised): 27 s on 16 vCPUs (AMD EPYC).", "r²SCAN single point (20 atoms, 160 k-points, spin-polarised): 32 s on 16 vCPUs (AMD EPYC).", "Together these used 16 vCPU-minutes."]}}